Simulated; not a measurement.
{"formula": "Ti3Pt4As4", "space_group": "I-42m", "property": "Bader charges", "method": {"name": "r²SCAN, with Bader's analysis of the density", "program": "our DFT code", "known_error": "In our tests on over 100 crystals, our DFT code's and VASP's mean charges of an element differed by 0.01 e in the median, and by about 0.3 e at most, in perchlorates, where our DFT code's match a calculation with all the electrons."}, "notes": ["Sites are numbered by element in the order of the structure's list, and are given only where an element's atoms differ by 0.05 e or more.", "A Bader charge is not an oxidation state: in a salt it's usually smaller, and in an alloy it also counts how the atoms share the space.", "Our own script averages the atoms' charges, and gives any maximum of the density on a bond between two like atoms of a non-metal or metalloid to those atoms.", "The values leave out spin–orbit coupling.", "The remaining notes are on the crystal's structure and ground state.", "With spin–orbit coupling a gap in r²SCAN is usually too narrow, so it needn't be nearer the real one than the gap without."], "structure": {"cell": {"a": 5.975, "c": 11.645}, "sites": [["Ti", "2a", 0, 0, 0], ["Ti", "4d", 0, 0.5, 0.25], ["Pt", "8i", 0.2378, 0.2378, 0.1302], ["As", "4c", 0, 0.5, 0], ["As", "4e", 0, 0, 0.2624]], "relaxed_in": "r²SCAN", "starting_structure": "a calculated one from the Open Quantum Materials Database"}, "values": {"mean_charges_e": {"Ti": 1.59, "Pt": -1.01, "As": -0.18}, "charges_of_unlike_sites_e": {"As1": -0.27, "As2": -0.08}, "mean_basin_volumes_Å3": {"Ti": 10.1, "Pt": 23.4, "As": 21.0}}, "ground_state": {"method": "r²SCAN", "program": "our DFT code", "energy_above_hull_meV_per_atom": 46, "magnetic_order": "none"}, "notes_on_the_results": {"notes": ["The remaining notes are on the crystal's structure and ground state.", "At its size, the gap in r²SCAN is typically 20 to 40% too narrow, by our tests, and can be under half the real one."]}, "run_times": {"this_property": ["Our DFT code, r²SCAN single point with Bader charges (11 atoms, 200 k-points): 27 s on 4 vCPUs (AMD EPYC)."]}}